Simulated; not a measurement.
{"series": "Guests put into the same voids of amorphous Ti₄₂C₁₇N₄₁, in which only the guest changes", "guest": "Ti", "host": "amorphous Ti₄₂C₁₇N₄₁", "what": "One extra Ti atom, put in turn into each cell's roomiest void and the roomiest that lies 4.5 Å or more from that, and the lowest way that was found out of the place in which it comes to rest. That can be the site of a host atom, which it has pushed away. These are single hops, often uphill or with neighbours moving too, and not a path across the film.", "method": "Plane-wave PAW DFT in our DFT code, in neutral cells at the host's own lattice, with a Gaussian smearing of 0.1 eV and no vibrational terms. r²SCAN relaxed the atoms to about 0.025 eV/Å, and ran climbing-image elastic bands to 0.06, at the one k-point (¼, ¼, ¼) and without the program's default test that a top has only one unstable direction. Its energies are single points with a search for lower electronic states, on a shifted 2×2×2 mesh, with a smooth cutoff centred on 510 eV, and are extrapolated to no smearing. PBEsol and RPBE have the same structures, scaled to the host's volume in that functional, with no relaxation or search of their own, so a very low barrier can come out negative. They start from r²SCAN's state, or for a foreign guest from V to Ni afresh, with a moment on it.", "search": "The learned potential PET-MAD-S 1.6 let the guest fall, up to six times, to any lower state that it found within 2 Å or behind a barrier under 0.3 eV. It then pulled it in up to 16 directions until it rested in a well 2 Å or more away, and relaxed up to six of those paths. r²SCAN ran up to four of the lowest. From r²SCAN's start, another learned potential then made bands to up to 32 points around the guest, and r²SCAN ran up to three of the lowest. Where r²SCAN met a lower start, both searches proposed again from there, for up to six rounds in all. r²SCAN's lowest band from the last start that moves the guest 1.8 Å or more is given, with any that ends in a well preferred.", "definitions": "The solution energy is the cell's with the guest, less the host's and that of an atom of the guest's element. Where the host relaxed to a lower state once the guest was taken out, that state is the reference (host_settled_by_eV). The barrier is the path's top over its start, and the top over the element is the sum of those two. Any settling of the glass along the path counts in its top and end. Where the guest's resting place includes the chief moves of a still lower state, which the same cell reached once a guest was taken out in another run, that one is the reference (host_settled_in_another_run_by_eV). An element's reference is its crystal, relaxed in each functional: hexagonal close-packed Ti. A rate is (kT/h) exp(−barrier/kT), with that prefactor assumed, for a guest that is already at the start. It ignores the hop back, and so is no rate of diffusion. Neighbours lie within 0.45 Å of the sum of the two covalent radii. Charges and volumes are Bader's, and are null where the program warned of unstable basins at or beside the guest, and for Be, whose charges proved erratic. Moments are Hirshfeld's, and in a host that is otherwise no magnet a small one on the cell alone may be an artefact. atoms_near lists those within 3.6 Å of the guest, by their x, y and z from it in Å. band is at the one k-point, and gives each image's distance of the guest from its start in Å, and its energy in eV. Of the other bands, an unfinished one was usually stopped as too high, so its top is no saddle, and one to no well ends under 0.05 eV below its top. band's_warnings are the program's own codes. estimated_change_at_a_relaxed_volume_eV comes from the pressures and the bulk modulus, and isn't included in any value.", "lab_check": "This missed its check. It rests on three loose measurements of Cu's activation energy, with a mark of 25% on average. The last probably includes the energy of solution, and our mean top over the element is 58% under it. We found no value that we could use for amorphous Ta–N, Ta–Si–N, Ti–Si–N, W–N or a carbide. In 32 scored cases in metallic glasses the same barrier was on average 53% off, and too low in all. So these single hops' barriers and rates shouldn't be taken for those of long-range diffusion. No solution energy was checked.", "known_errors": "Sites differ, so in nitrides and carbides a case's mean solution energy has a standard error of about 0.24 eV (34% of its typical size), and its mean barrier one of 0.23 eV (18%). In other hosts those are 0.16 eV (26%) and 0.18 eV (16%). A missed path leaves a barrier too high, and a missed site leaves a solution energy too high and usually its barrier too low. A settling of the glass that no run exposed counts as binding, and leaves a solution energy too low. The later rounds of the search lowered the first round's top by over 0.1 eV in 161 of 791 voids. In 5% of hops the motion across the top is chiefly the host's, so the barrier of the guest's own step may differ. In 15 cases, a search twice as hard from another seed moved 90 solution energies by a mean of 0.24 eV (31% of their mean size): 22 down and 14 up by over 0.1 eV, and at worst by 2.0. It moved 88 barriers by a mean of 0.29 eV (22% of their mean size): 22 down and 24 up by over 0.1 eV, and at worst by 2.5. It moved those 15 cases' mean barriers by a mean of 0.16 eV (12% of their mean size). Going from the one k-point to the mesh moved 1309 barriers of voids and vacancies by a mean of 0.05 eV (5% of their mean size), and a 3×3×3 mesh then moved 16 voids' barriers by a mean of 0.02 eV (1% of their mean size). VASP's r²SCAN, on the same structures, differed from 23 barriers by a mean of 0.005 eV (0.5% of their mean size). The test of a top's order left 13 voids' barriers unchanged, 12 of them in metallic glasses. Three more, in trial cells of nitrides, gave no comparison, as the repeat found a lower start. No larger cell was tried.", "the_host": {"cells": "3 periodic cells with no surface, chosen from four or five for a low energy and no strong Bragg peak, though so small a cell can be partly ordered or demixed. Learned potentials quenched them from the melt (NEP89, under 1 GPa, at about 100 K/ps; PET-MAD-S 1.6 at about 800 K/ps), with springs to keep hot anions from pairing. The learned PET-MAD-S 1.6 annealed each briefly and kept whichever of 380 or more local disturbances, swaps of unlike atoms among them, lowered it, and r²SCAN relaxed it to about zero stress. Such a glass can still settle further, and a deposited film can be more porous, less pure or crystalline.", "atoms_in_a_cell": {"C": 20, "N": 50, "Ti": 50}, "in_r²SCAN_without_spin": {"density_g_cm3": 4.28, "one_cell's_rough_bulk_modulus_GPa": 150, "states_at_the_Fermi_level_per_eV_and_atom": 0.25, "mean_Bader_charges_e": {"C": -0.75, "N": -1.59, "Ti": 1.89}}}, "over_the_voids": {"solution_energy_eV": {"count": 6, "r²SCAN's_range": [-2.84, -1.41], "r²SCAN's_standard_error": 0.27, "methods'_agreement_beyond_0.05_eV": {"on_each_member's_sign": {"agree": 6, "disagree": 0}, "on_each_pair's_order": {"agree": 12, "disagree": 2}}}, "barrier_eV": {"count": 6, "r²SCAN's_range": [0.8], "r²SCAN's_standard_error": 0.28, "methods'_agreement_beyond_0.05_eV": {"on_each_member's_sign": {"agree": 6, "disagree": 0}, "on_each_pair's_order": {"agree": 11, "too_close_to_tell": 3}}}, "top_over_the_element_eV": {"count": 6, "r²SCAN's_standard_error": 0.41, "methods'_agreement_beyond_0.05_eV": {"on_each_member's_sign": {"agree": 5}, "on_each_pair's_order": {"agree": 12, "disagree": 3}}}}, "voids": [{"cell": 1, "solution_energy_eV": {"r²SCAN": -1.82, "PBEsol": -2.2, "RPBE": -1.36}, "barrier_eV": {"r²SCAN": 0.8, "PBEsol": 0.94, "RPBE": 0.88}, "top_over_the_element_eV": {"r²SCAN": -1.02, "PBEsol": -1.26, "RPBE": -0.48}, "end_over_start_eV": {"r²SCAN": -0.43, "PBEsol": -0.39, "RPBE": -0.42}, "log10_of_the_hop's_rate_per_s": {"100 °C": {"r²SCAN": 2.1, "PBEsol": 0.2, "RPBE": 1.0, "spread": 1.9}, "400 °C": {"r²SCAN": 7.1, "PBEsol": 6.1, "RPBE": 6.6, "spread": 1.0}}, "in_r²SCAN": {"start's_distance_from_the_void_Å": 0.3, "at_the_start": {"neighbours": {"C": {"count": 3, "shortest_Å": 2.12, "mean_Å": 2.47}, "N": {"count": 4, "shortest_Å": 2.02, "mean_Å": 2.12}, "Ti": {"count": 7, "shortest_Å": 2.84, "mean_Å": 3.14}}, "volume_Å³": 9.1, "moment_μB": 0.0}, "host_atoms_displaced_over_1_Å_at_the_start": {}, "rise_in_the_cell's_pressure_on_insertion_GPa": 0.13, "estimated_change_at_a_relaxed_volume_eV": {"solution_energy": 0.0, "barrier": 0.0}, "at_the_top": {"neighbours": {"C": {"count": 5, "shortest_Å": 2.11, "mean_Å": 2.21}, "N": {"count": 4, "shortest_Å": 2.2, "mean_Å": 2.44}, "Ti": {"count": 7, "shortest_Å": 2.7, "mean_Å": 3.33}}, "charge_e": 1.65, "volume_Å³": 9.9, "moment_μB": 0.0}, "moving_most_across_the_top": "the guest", "at_the_end": {"neighbours": {"C": {"count": 4, "shortest_Å": 2.15, "mean_Å": 2.2}, "N": {"count": 3, "shortest_Å": 2.05, "mean_Å": 2.14}, "Ti": {"count": 7, "shortest_Å": 2.89, "mean_Å": 3.02}}, "charge_e": 1.64, "volume_Å³": 9.3, "moment_μB": 0.0}, "jump_Å": 2.51, "neighbours_left_behind": 10, "other_atoms_that_moved_over_1_Å": ["N 1.2"], "band": [[0.0, 0.0], [0.6, 0.63], [1.3, 0.73], [1.8, 0.27], [2.2, 0.08], [2.5, -0.21], [2.5, -0.36]], "other_bands'_tops_eV": ["0.73", "1.36 (unfinished)", "1.60 (unfinished)"], "moved_with_spin": false, "rise_in_the_cell's_pressure_from_start_to_top_GPa": -0.17}}, {"cell": 1, "barrier_eV": {"PBEsol": 0.65, "RPBE": 0.85}, "end_over_start_eV": {"PBEsol": 0.55, "RPBE": 0.75}, "log10_of_the_hop's_rate_per_s": {"100 °C": {"r²SCAN": 1.9, "PBEsol": 4.1, "RPBE": 1.4, "spread": 2.7}, "400 °C": {"r²SCAN": 7.0, "PBEsol": 8.3, "RPBE": 6.8, "spread": 1.5}}, "host_settled_in_another_run_by_eV": {"r²SCAN": 0.27}, "in_r²SCAN": {"start's_distance_from_the_void_Å": 2.3, "at_the_start": {"neighbours": {"C": {"count": 1, "shortest_Å": 2.12, "mean_Å": 2.12}, "N": {"count": 4, "shortest_Å": 1.94, "mean_Å": 2.0}, "Ti": {"count": 7, "shortest_Å": 2.58, "mean_Å": 3.05}}, "charge_e": 1.9, "volume_Å³": 8.0, "moment_μB": 0.0}, "host_atoms_displaced_over_1_Å_at_the_start": {"N": 1, "Ti": 1}, "rise_in_the_cell's_pressure_on_insertion_GPa": 1.45, "estimated_change_at_a_relaxed_volume_eV": {"solution_energy": -0.06, "barrier": 0.06}, "at_the_top": {"neighbours": {"C": {"count": 2, "shortest_Å": 2.16, "mean_Å": 2.48}, "N": {"count": 3, "shortest_Å": 1.95, "mean_Å": 1.99}, "Ti": {"count": 7, "shortest_Å": 2.72, "mean_Å": 2.95}}, "charge_e": 1.75, "volume_Å³": 9.1, "moment_μB": 0.0}, "moving_most_across_the_top": "the guest", "at_the_end": {"neighbours": {"C": {"count": 2, "shortest_Å": 2.2, "mean_Å": 2.28}, "N": {"count": 3, "shortest_Å": 1.95, "mean_Å": 2.06}, "Ti": {"count": 7, "shortest_Å": 2.66, "mean_Å": 2.9}}, "charge_e": 1.58, "volume_Å³": 9.9, "moment_μB": 0.0}, "jump_Å": 2.46, "neighbours_left_behind": 6, "other_atoms_that_moved_over_1_Å": [], "band": [[0.0, 0.0], [0.3, 0.06], [0.8, -0.04], [1.0, 0.0], [1.4, 0.55], [1.9, 0.89], [2.3, 0.83], [2.5, 0.78]], "band's_warnings": ["neb_end_point"], "other_bands'_tops_eV": ["0.89", "0.83 (to no well)", "0.85 (to no well)", "1.30 (unfinished)", "1.36 (unfinished)"], "moved_with_spin": false, "rise_in_the_cell's_pressure_from_start_to_top_GPa": -0.96}}, {"cell": 2, "solution_energy_eV": {"r²SCAN": -1.54, "PBEsol": -2.12, "RPBE": -1.16}, "barrier_eV": {"r²SCAN": 1.58, "PBEsol": 1.89, "RPBE": 1.48}, "top_over_the_element_eV": {"r²SCAN": 0.04, "PBEsol": -0.23, "RPBE": 0.32}, "end_over_start_eV": {"r²SCAN": 0.77, "RPBE": 0.54}, "log10_of_the_hop's_rate_per_s": {"100 °C": {"r²SCAN": -8.4, "PBEsol": -12.6, "RPBE": -7.1, "spread": 5.5}, "400 °C": {"r²SCAN": 1.3, "PBEsol": -1.0, "RPBE": 2.1, "spread": 3.1}}, "in_r²SCAN": {"start's_distance_from_the_void_Å": 0.5, "at_the_start": {"neighbours": {"N": {"count": 6, "shortest_Å": 2.01, "mean_Å": 2.17}, "Ti": {"count": 9, "shortest_Å": 2.64, "mean_Å": 3.11}}, "charge_e": 1.81, "volume_Å³": 8.9, "moment_μB": 0.0}, "host_atoms_displaced_over_1_Å_at_the_start": {}, "rise_in_the_cell's_pressure_on_insertion_GPa": -0.44, "estimated_change_at_a_relaxed_volume_eV": {"solution_energy": 0.0, "barrier": -0.02}, "at_the_top": {"neighbours": {"C": {"count": 1, "shortest_Å": 2.24, "mean_Å": 2.24}, "N": {"count": 4, "shortest_Å": 1.97, "mean_Å": 2.23}, "Ti": {"count": 7, "shortest_Å": 2.56, "mean_Å": 3.07}}, "charge_e": 1.45, "volume_Å³": 11.6, "moment_μB": 0.0}, "moving_most_across_the_top": "the guest", "at_the_end": {"neighbours": {"C": {"count": 1, "shortest_Å": 2.17, "mean_Å": 2.17}, "N": {"count": 4, "shortest_Å": 1.96, "mean_Å": 2.01}, "Ti": {"count": 8, "shortest_Å": 2.76, "mean_Å": 3.02}}, "charge_e": 1.82, "volume_Å³": 8.6, "moment_μB": 0.0}, "jump_Å": 2.92, "neighbours_left_behind": 10, "other_atoms_that_moved_over_1_Å": ["N 1.2"], "band": [[0.0, 0.0], [0.1, -0.05], [0.0, 0.07], [0.3, 0.18], [0.6, 0.34], [1.2, 0.98], [2.0], [2.6, 1.21], [2.8, 0.97], [2.9, 0.89]], "band's_warnings": ["neb_end_point"], "other_bands'_tops_eV": ["1.77", "1.90 (unfinished)", "4.17 (unfinished)"], "moved_with_spin": false, "rise_in_the_cell's_pressure_from_start_to_top_GPa": 1.47}}, {"cell": 2, "solution_energy_eV": {"r²SCAN": -2.84, "PBEsol": -3.21, "RPBE": -2.28}, "barrier_eV": {"r²SCAN": 1.92, "PBEsol": 1.85, "RPBE": 1.88}, "top_over_the_element_eV": {"r²SCAN": -0.92, "PBEsol": -1.36, "RPBE": -0.4}, "end_over_start_eV": {"r²SCAN": 1.48, "PBEsol": 1.35, "RPBE": 1.37}, "log10_of_the_hop's_rate_per_s": {"100 °C": {"r²SCAN": -13.0, "PBEsol": -12.0, "RPBE": -12.5, "spread": 1.0}, "400 °C": {"r²SCAN": -1.2, "PBEsol": -0.7, "RPBE": -0.9, "spread": 0.5}}, "in_r²SCAN": {"start's_distance_from_the_void_Å": 4.4, "at_the_start": {"neighbours": {"C": {"count": 1, "shortest_Å": 2.27, "mean_Å": 2.27}, "N": {"count": 5, "shortest_Å": 1.99, "mean_Å": 2.14}, "Ti": {"count": 8, "shortest_Å": 2.69, "mean_Å": 3.06}}, "charge_e": 1.79, "volume_Å³": 9.0, "moment_μB": 0.0, "cell's_moment_μB": 0.1}, "host_atoms_displaced_over_1_Å_at_the_start": {}, "rise_in_the_cell's_pressure_on_insertion_GPa": -0.17, "estimated_change_at_a_relaxed_volume_eV": {"solution_energy": 0.0, "barrier": -0.01}, "at_the_top": {"neighbours": {"C": {"count": 2, "shortest_Å": 2.27, "mean_Å": 2.33}, "N": {"count": 4, "shortest_Å": 1.94, "mean_Å": 2.19}, "Ti": {"count": 7, "shortest_Å": 2.7, "mean_Å": 3.18}}, "charge_e": 1.74, "volume_Å³": 10.2, "moment_μB": 0.0}, "moving_most_across_the_top": "the guest", "at_the_end": {"neighbours": {"C": {"count": 1, "shortest_Å": 2.75, "mean_Å": 2.75}, "N": {"count": 4, "shortest_Å": 1.95, "mean_Å": 2.06}, "Ti": {"count": 8, "shortest_Å": 2.69, "mean_Å": 3.18}}, "charge_e": 1.63, "volume_Å³": 11.3, "moment_μB": 0.0}, "jump_Å": 3.33, "neighbours_left_behind": 11, "other_atoms_that_moved_over_1_Å": [], "band": [[0.0, 0.0], [0.2, 0.1], [0.8, 0.46], [1.1, 1.06], [1.5, 1.61], [1.8, 1.73], [2.1, 1.71], [2.6, 1.76], [3.0, 1.62], [3.3, 1.38]], "other_bands'_tops_eV": ["1.76", "1.74 (to no well)", "1.74 (to no well)", "2.38 (unfinished)"], "moved_with_spin": false, "rise_in_the_cell's_pressure_from_start_to_top_GPa": -0.59}}, {"cell": 3, "took_the_site_of_a_host_atom": "Ti", "solution_energy_eV": {"r²SCAN": -1.53, "PBEsol": -2.08, "RPBE": -1.42}, "barrier_eV": {"r²SCAN": 0.88, "PBEsol": 0.87, "RPBE": 0.82}, "top_over_the_element_eV": {"r²SCAN": -0.66, "PBEsol": -1.21, "RPBE": -0.6}, "end_over_start_eV": {"r²SCAN": 0.64, "PBEsol": 0.75, "RPBE": 0.77}, "log10_of_the_hop's_rate_per_s": {"100 °C": {"r²SCAN": 1.0, "PBEsol": 1.1, "RPBE": 1.8, "spread": 0.8}, "400 °C": {"r²SCAN": 6.6, "PBEsol": 6.6, "RPBE": 7.0, "spread": 0.4}}, "in_r²SCAN": {"start's_distance_from_the_void_Å": 2.3, "at_the_start": {"neighbours": {"N": {"count": 5, "shortest_Å": 1.91, "mean_Å": 2.05}, "Ti": {"count": 9, "shortest_Å": 2.68, "mean_Å": 3.17}}, "charge_e": 1.89, "volume_Å³": 8.6, "moment_μB": 0.0}, "host_atoms_displaced_over_1_Å_at_the_start": {"Ti": 1}, "rise_in_the_cell's_pressure_on_insertion_GPa": 1.51, "estimated_change_at_a_relaxed_volume_eV": {"solution_energy": -0.06, "barrier": -0.02}, "at_the_top": {"neighbours": {"N": {"count": 6, "shortest_Å": 1.87, "mean_Å": 2.21}, "Ti": {"count": 8, "shortest_Å": 2.78, "mean_Å": 3.12}}, "charge_e": 1.93, "volume_Å³": 8.8, "moment_μB": 0.0}, "moving_most_across_the_top": "N, 2.6 Å from the guest", "at_the_end": {"neighbours": {"C": {"count": 1, "shortest_Å": 2.1, "mean_Å": 2.1}, "N": {"count": 5, "shortest_Å": 2.0, "mean_Å": 2.19}, "Ti": {"count": 10, "shortest_Å": 2.84, "mean_Å": 3.2}}, "charge_e": 1.8, "volume_Å³": 9.0, "moment_μB": 0.0}, "jump_Å": 2.51, "neighbours_left_behind": 9, "other_atoms_that_moved_over_1_Å": ["N 1.0"], "band": [[0.0, 0.0], [0.2, 0.32], [0.6, 0.89], [1.0, 0.48], [1.1, 0.44], [1.4, 0.53], [1.6, 0.2], [1.6, 0.48], [2.0, 0.75], [2.2, 0.79], [2.5, 0.56]], "band's_warnings": ["neb_end_point"], "other_bands'_tops_eV": ["1.71", "1.78", "2.00 (unfinished)", "2.69 (unfinished)"], "moved_with_spin": false, "rise_in_the_cell's_pressure_from_start_to_top_GPa": 0.19}}, {"cell": 3, "took_the_site_of_a_host_atom": "Ti", "solution_energy_eV": {"r²SCAN": -1.41, "PBEsol": -1.95, "RPBE": -1.11}, "barrier_eV": {"PBEsol": 2.52, "RPBE": 2.15}, "top_over_the_element_eV": {"PBEsol": 0.57, "RPBE": 1.04}, "end_over_start_eV": {"PBEsol": 2.07, "RPBE": 1.85}, "log10_of_the_hop's_rate_per_s": {"100 °C": {"r²SCAN": -19.6, "PBEsol": -21.2, "RPBE": -16.2, "spread": 5.0}, "400 °C": {"r²SCAN": -4.9, "PBEsol": -5.7, "RPBE": -3.0, "spread": 2.7}}, "in_r²SCAN": {"start's_distance_from_the_void_Å": 2.8, "at_the_start": {"neighbours": {"N": {"count": 4, "shortest_Å": 1.92, "mean_Å": 1.99}, "Ti": {"count": 6, "shortest_Å": 2.83, "mean_Å": 3.2}}, "charge_e": 1.96, "volume_Å³": 9.6, "moment_μB": 0.0}, "host_atoms_displaced_over_1_Å_at_the_start": {"N": 2, "Ti": 2}, "rise_in_the_cell's_pressure_on_insertion_GPa": -0.19, "estimated_change_at_a_relaxed_volume_eV": {"solution_energy": 0.0, "barrier": -0.03}, "at_the_top": {"neighbours": {"C": {"count": 2, "shortest_Å": 2.57, "mean_Å": 2.58}, "N": {"count": 5, "shortest_Å": 1.94, "mean_Å": 2.22}, "Ti": {"count": 8, "shortest_Å": 2.68, "mean_Å": 3.22}}, "charge_e": 1.73, "volume_Å³": 9.9, "moment_μB": 0.5, "cell's_moment_μB": 2.0, "moment's_size_in_each_method_μB": {"r²SCAN": 0.5, "PBEsol": 0.0, "RPBE": 0.1}}, "moving_most_across_the_top": "the guest", "at_the_end": {"neighbours": {"C": {"count": 1, "shortest_Å": 2.58, "mean_Å": 2.58}, "N": {"count": 6, "shortest_Å": 2.06, "mean_Å": 2.19}, "Ti": {"count": 7, "shortest_Å": 2.48, "mean_Å": 2.86}}, "charge_e": 1.64, "volume_Å³": 9.3, "moment_μB": 0.0}, "jump_Å": 3.13, "neighbours_left_behind": 7, "other_atoms_that_moved_over_1_Å": [], "band": [[0.0, 0.0], [0.3, 0.03], [0.6, 0.63], [1.2, 1.55], [1.4, 1.9], [1.8, 2.39], [2.2, 2.2], [2.5, 2.14], [2.9, 1.95], [2.9, 2.04], [3.1, 2.14]], "band's_warnings": ["neb_end_point"], "other_bands'_tops_eV": ["2.45", "2.45", "2.67 (unfinished)", "2.78 (unfinished)"], "moved_with_spin": false, "rise_in_the_cell's_pressure_from_start_to_top_GPa": 1.42}}], "run_times": ["a search for paths on the learned potential PET-MAD-S 1.6 (121 atoms): 4,916 s on 16 vCPUs (AMD EPYC).", "r²SCAN relaxations and elastic bands in our DFT code, for a guest in a void, 13 runs (121 atoms): 29 to 93 s each on one H200.", "searches for saddles and their ends with a learned potential, and not DFT, 8 runs (121 atoms): 36 to 123 s each on one shared H100.", "searches for lower electronic states, and single points in r²SCAN, PBEsol and RPBE, in our DFT code, 5 runs (120 to 121 atoms): 31 to 80 s each on one H200.", "a search for paths on the learned potential PET-MAD-S 1.6, 5 runs (121 atoms): 1,221 to 2,581 s each on 4 vCPUs (AMD EPYC, Intel Xeon).", "r²SCAN relaxations and elastic bands in our DFT code, for a guest in a void, 6 runs (121 atoms): 30 to 66 s each on one H100.", "searches for lower electronic states, and single points in r²SCAN, PBEsol and RPBE, in our DFT code, 4 runs (121 atoms): 88 to 110 s each on one H100.", "r²SCAN relaxation of an element's crystal in our DFT code (2 atoms): 12 s on 8 vCPUs (AMD EPYC).", "PBEsol relaxation of an element's crystal in our DFT code (2 atoms): 8 s on 8 vCPUs (AMD EPYC).", "RPBE relaxation of an element's crystal in our DFT code (2 atoms): 8 s on 8 vCPUs (AMD EPYC)."]}